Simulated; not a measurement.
{"formula": "K6NiCl8", "space_group": "Fm-3m", "property": "Bader charges", "method": {"name": "r²SCAN+U+rVV10 (U = 2.4 eV on Ni), with Bader's analysis of the density", "program": "our DFT code", "known_error": "In our tests on over 100 crystals, our DFT code's and VASP's mean charges of an element differed by 0.01 e in the median, and by about 0.3 e at most, in perchlorates, where our DFT code's match a calculation with all the electrons."}, "notes": ["Sites are numbered by element in the order of the structure's list, and are given only where an element's atoms differ by 0.05 e or more.", "A Bader charge is not an oxidation state: in a salt it's usually smaller, and in an alloy it also counts how the atoms share the space.", "Our own script averages the atoms' charges, and gives any maximum of the density on a bond between two like atoms of a non-metal or metalloid to those atoms.", "The remaining notes are on the crystal's structure and ground state.", "In our tests on five chlorides and bromides, the gap in r²SCAN with a U was up to 1.5 eV too narrow.", "r²SCAN+U+rVV10 can choose the wrong magnetic order, or give one to a crystal that really has none."], "caution": "The crystal's structure or ground state is in some doubt; see the notes after the results.", "structure": {"cell": {"a": 12.231}, "sites": [["K", "24d", 0, 0.25, 0.25], ["Ni", "4a", 0, 0, 0], ["Cl", "8c", 0.25, 0.25, 0.25], ["Cl", "24e", 0.2024, 0, 0]], "relaxed_in": "r²SCAN+U+rVV10 (U = 2.4 eV on Ni)", "starting_structure": "a calculated one, made by putting other elements into a structure from the Materials Project or the Crystallography Open Database and relaxing it with the learned potential PET-OMat"}, "values": {"mean_charges_e": {"K": 0.85, "Ni": 1.21, "Cl": -0.79}, "charges_of_unlike_sites_e": {"Cl1": -0.84, "Cl2": -0.77}, "mean_basin_volumes_Å3": {"K": 21.0, "Ni": 10.8, "Cl": 34.1}}, "ground_state": {"method": "r²SCAN+U+rVV10", "program": "our DFT code", "energy_above_hull_meV_per_atom": 32, "magnetic_order": "ferromagnetic", "kind_of_order_is_decided_in_this_method": false}, "notes_on_the_results": {"notes": ["The basins leave out 10% of the cell, where the density is under 0.001 electrons per bohr³.", "The remaining notes are on the crystal's structure and ground state.", "The magnetic order is undecided, since the lowest states are too close to rank with confidence. The spins lie 8.6 Å or more apart and hardly couple, so they would be paramagnetic at all but the lowest temperatures."]}, "run_times": {"this_property": ["Our DFT code, r²SCAN+U+rVV10 single point with Bader charges (15 atoms, 108 k-points, spin-polarised): 44 s on 16 vCPUs (Intel Xeon)."]}}